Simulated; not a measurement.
{"formula": "NaIn(PO4)F", "space_group": "C2/c", "property": "refractive index and optical absorption", "method": {"name": "r²SCAN by independent particles, moved to HSE06's gap, without excitons, local fields, phonons or spin–orbit coupling", "program": "dft", "known_error": "In our tests on 54 crystals with direct gaps over 1.2 eV, it missed the refractive index measured below the gap by 3% on average, while Abbe numbers were about a quarter too high, and absorption near the edge was often only half the measured."}, "notes": ["The remaining notes are on the crystal's structure and ground state.", "The gap in r²SCAN is typically 20 to 30% too narrow, by our tests."], "structure": {"cell": {"a": 6.716, "b": 8.675, "c": 7.629, "beta": 115.12}, "sites": [["Na", "4e", 0, 0.3464, 0.25], ["In", "4a", 0, 0, 0], ["P", "4e", 0, 0.6857, 0.25], ["O", "8f", 0.1127, 0.2124, 0.6515], ["O", "8f", 0.1699, 0.4213, 0.9015], ["F", "4e", 0, 0.098, 0.25]], "relaxed_in": "r²SCAN", "starting_structure": "a calculated one from the Open Quantum Materials Database"}, "values": {"refractive_index_at_long_wavelengths": 1.6, "electronic_permittivity": 2.55, "refractive_index_at_589_nm": 1.61, "refractive_index_at_589_nm_by_polarisation": {"at 22° from c": 1.6, "at 47° from a": 1.62, "along b": 1.62}, "birefringence_at_long_wavelengths": 0.023, "birefringence_at_589_nm": 0.025, "abbe_number": 67, "onset_of_direct_absorption_at_1_per_μm_eV": 6.34, "onset_above_band_gap_eV": 0.96, "onset_of_direct_absorption_at_10_per_μm_eV": 7.04, "direct_absorption_at_589_nm_per_μm": 0, "efficiency_of_an_ideal_solar_cell_0.5_μm_thick_by_direct_absorption_percent": 0.0}, "ground_state": {"method": "r²SCAN", "program": "dft", "energy_above_hull_meV_per_atom": 0, "magnetic_order": "none"}, "notes_on_the_results": {"notes": ["Every transition is moved up by 1.17 eV, which makes the least direct gap 5.42 eV, as in HSE06. The band gap in HSE06 is 5.38 eV, and without phonons nothing is absorbed between the two.", "The transition across r²SCAN's least direct gap, at Γ, is forbidden or nearly so: its Kane energy 2|p|²/m is under 0.01 eV. The first transition at that point whose mean Kane energy is 1 eV or more lies 1.46 eV higher.", "Direct absorption that is under 1 per μm, but can still matter in a thick piece, begins at the least direct gap of 5.42 eV.", "Some polarisation reaches 1 per μm at 6.26 eV, and at 6.45 eV all of them do, a spread of 0.19 eV. The first polarisation lies at 52° from c and the last at 22° from c, 74° apart.", "Up to 12 eV, the mean ε₂, smoothed by 0.1 eV, has peaks of 1.4 at 8.2 eV and 1.0 at 9.3 eV.", "The onsets share the error of HSE06's gap. In our tests on crystals other than halides to which it gave 4 to 6 eV, HSE06 missed 14 measured band gaps by 0.4 eV on average, nearly always too narrow, and 28 edges of absorption by as much, either way."]}, "run_times": {"this_property": ["HSE06 single point with band energies (16 atoms, 30 k-points, bands at 5 k-points): 18 s on 16 vCPUs (Intel Xeon).", "r²SCAN single point with independent-particle optics (16 atoms, 100 k-points, 104 bands, k·p interpolation between the k-points): 71 s on 4 vCPUs (Intel Xeon).", "r²SCAN single point with independent-particle optics (16 atoms, 100 k-points, 1 k-point for the optics, 27 empty bands): 31 s on 4 vCPUs (Intel Xeon).", "Together these used 12 vCPU-minutes."]}}